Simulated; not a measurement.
{"material": "amorphous SiO₂/largely crystalline HfO₂ with an oxide layer of 50% Nb and 50% Zr, at 10.9×10¹⁴ cations/cm²", "family": "thinner and thicker dipole layers between amorphous silica and largely crystalline hafnia", "design": {"dopant": "Zr", "codopant": "Nb", "share": 50, "cations": 12}, "added_cations_1e14_per_cm2": {"Nb": 5.44, "Zr": 5.44}, "method": "Learned potentials made this structure. NEP89 quenched the two films, and PET-MAD relaxed them, and then, with every mass set to 25 u, melted the middle of the stack at 5000 K, held it at 3200 K for 4.5 ps, cooled it to 1400 K in 9 ps and then to 100 K, and relaxed it. r²SCAN at 500 eV (PAW, Γ point, dipole correction) then relaxed it for up to 12 steps, towards 0.12 eV/Å. Atoms tagged 0 stayed where the potentials put them, and those tagged 2 moved as one body. The undoped stacks' and crystalline oxides' values were calculated beforehand in the DFT code, with the same PAW files. A threshold shift is the vacuum step of a blank, which is the same stack with a layer of HfO₂, less this stack's. The blank's layer has as many cations as this one. What HSE06 adds to the blank is taken from a blank with eight. No cell was tested for whether bonds still join the silica to the hafnia.", "check_against_measurements": "At this dose the method failed its check. With La, Al and Y, mean shifts from the blank were 0.37 V off, where predicting no shift gives 0.29, though the three came out in the measured order. From the stack with no layer, which wasn't the check's zero, they were 0.20 V off. The measured values were interpolated or scaled from other doses, and the other elements and quantities are unchecked at this one. No measured shift was compared for Nb. No measured shift was compared for Zr.", "limits": "There is no silicon channel, gate metal or fixed charge, and the layer was put at the interface by hand. The potentials have no explicit long-range electrostatics. PET-MAD's energies favour large dipoles more than r²SCAN's do, so it probably exaggerates differences between layers. The slab's free faces can set its gap. The melt's height is fixed by an assumed volume for each oxide, which the added thickness mostly repeats.", "note": "This is one small glass. Its step scatters from glass to glass by 0.6 to 1.2 V, depending on the layer, so only the mean of many is a prediction. A state's shares are as the DFT code divides it among the atoms, and another division would give other shares.", "zero_of_the_shifts": "The blank only adds HfO₂ to HfO₂, which should shift nothing, yet its vacuum step lies 0.41 ± 0.05 V from that of the stack with no layer, for an unknown cause. So the zero of these shifts is unsure by about that much, and those from the blank were mostly more negative than the measured ones. This layer's mean shift is negative from the blank and positive from the stack with no layer, so the calculation doesn't show which way it moves a threshold.", "threshold_shift_of_all_cells_V": {"mean": -0.252, "standard_error": 0.07, "cells": 127, "mean_from_the_stack_with_no_layer": 0.148}, "r2SCAN": {"vacuum_step_hafnia_less_silica_eV": 0.394, "slab_gap_eV": 3.046, "highest_filled_state_shares": {"O": 0.94, "Si": 0.0, "Hf": 0.05, "Zr": 0.01, "Nb": 0.0}, "lowest_empty_state_shares": {"O": 0.33, "Si": 0.02, "Hf": 0.01, "Zr": 0.04, "Nb": 0.61}, "threshold_shift_V": -2.672, "largest_force_left_eV_per_angstrom": 0.071, "dopants": {"Nb": {"effective_coordination_number": 4.49, "oxygen_bond_angstrom": 1.905, "share_of_its_oxygens_on_Si": 0.28, "share_of_its_oxygens_on_Hf": 0.38}, "Zr": {"effective_coordination_number": 5.17, "oxygen_bond_angstrom": 2.063, "share_of_its_oxygens_on_Si": 0.3, "share_of_its_oxygens_on_Hf": 0.44}}, "Si_O_Si_bridges": 39, "oxygens_on_one_Si": 17, "O_O_bonds": 0}, "structure_from_the_learned_potentials": {"cell_angstrom": [10.5, 10.5, 31.0], "elements": "O O O Si O O Si O O Si Si Si O O Si Si O Si O Si O Si Si Si O O Si O Si O O O Si Si O O Si O O Si O O Si O O O O O O O O O O Si O Si Si O O Si O O O O O O O O Si O O O O Hf Hf O O O O O O O O Hf Hf O O Hf O O O Hf O O O O Hf Hf O O O O Hf O Hf O O O Hf O Hf Hf O O O O O Hf Hf Hf O O O Hf Hf O O Hf O Hf O O O Hf O Hf O O O O Hf O Hf O O Zr Zr Nb Zr Nb O O O Zr Zr O O O Nb O O O Nb O O O O O O O O O O O Nb O O O Zr O Nb O O", "tags": "011011110011110001000010000011011101011110111101000011001110011110001010212112212221211212111111112222111222212212111221122122111222221121122211111111111111111111111111111111111111111", "positions_angstrom": [[9.99, 1.163, 5.422], [5.99, 1.715, 10.167], [7.31, 0.544, 20.338], [6.334, 0.602, 7.212], [10.434, 8.43, 9.388], [6.78, 8.292, 11.82], [6.918, 3.559, 14.739], [6.762, 2.056, 15.39], [8.33, 4.993, 7.914], [7.31, 4.896, 9.178], [10.361, 1.73, 9.33], [3.71, 8.046, 9.504], [7.63, 0.103, 11.284], [0.682, 2.757, 10.302], [10.016, 8.405, 7.802], [2.273, 7.023, 7.032], [2.165, 5.665, 6.134], [7.258, 6.848, 11.346], [5.89, 4.426, 8.498], [10.462, 2.546, 6.211], [2.137, 4.033, 8.203], [7.879, 7.685, 5.988], [2.075, 2.976, 11.136], [8.198, 4.75, 6.298], [9.816, 9.944, 7.302], [5.176, 10.099, 6.66], [4.969, 8.501, 6.882], [7.59, 0.715, 6.193], [10.098, 2.901, 17.119], [7.096, 6.423, 9.777], [8.616, 7.689, 7.426], [10.179, 4.3, 12.637], [6.678, 4.154, 11.933], [7.533, 9.572, 12.513], [2.608, 6.528, 8.557], [7.625, 4.056, 10.55], [9.007, 10.452, 5.976], [3.331, 2.029, 10.715], [2.476, 4.548, 10.7], [7.362, 0.884, 9.925], [1.245, 6.576, 12.232], [3.49, 7.952, 6.437], [4.074, 3.284, 15.342], [6.53, 5.732, 12.255], [8.757, 1.677, 9.618], [6.714, 10.039, 13.84], [8.546, 9.016, 5.225], [7.371, 3.383, 13.163], [6.987, 0.029, 8.577], [0.841, 7.789, 7.081], [8.214, 6.169, 5.455], [1.482, 3.083, 5.85], [3.822, 7.613, 11.006], [4.862, 2.032, 11.295], [6.249, 7.796, 6.144], [5.566, 3.624, 7.099], [1.888, 5.142, 9.32], [8.869, 6.767, 11.65], [0.635, 0.362, 9.65], [2.477, 4.132, 6.618], [10.492, 2.224, 7.794], [5.194, 3.574, 11.688], [5.286, 4.255, 20.629], [2.531, 9.098, 9.185], [1.797, 2.886, 12.71], [5.664, 2.043, 7.412], [4.088, 3.887, 6.471], [4.992, 8.235, 8.471], [1.12, 9.388, 10.057], [6.736, 4.058, 6.051], [0.36, 5.553, 9.616], [9.41, 3.754, 5.868], [3.572, 0.449, 23.761], [8.94, 0.456, 21.631], [2.16, 5.706, 24.246], [2.92, 5.659, 19.847], [4.83, 9.234, 21.97], [8.781, 2.207, 25.726], [8.782, 9.203, 25.727], [2.72, 5.701, 22.222], [1.045, 0.456, 23.961], [6.296, 3.958, 23.961], [0.723, 9.207, 25.773], [6.754, 1.229, 17.19], [10.076, 0.456, 25.353], [3.117, 8.266, 16.777], [2.204, 0.462, 20.141], [2.161, 9.206, 24.247], [4.93, 2.031, 21.622], [8.782, 5.708, 25.728], [10.112, 0.465, 19.883], [9.258, 4.088, 21.692], [7.67, 2.261, 22.13], [0.306, 4.137, 20.09], [5.391, 7.073, 20.891], [3.007, 8.388, 19.659], [3.532, 7.459, 21.503], [4.148, 9.337, 18.2], [8.824, 7.45, 23.769], [3.531, 9.204, 25.719], [8.824, 0.451, 23.77], [0.722, 2.207, 25.774], [1.06, 9.231, 20.184], [4.788, 10.445, 19.765], [3.479, 3.928, 21.545], [6.297, 0.458, 23.961], [3.571, 3.953, 23.763], [1.043, 3.956, 23.958], [4.824, 7.456, 25.348], [10.233, 5.721, 22.118], [7.412, 9.207, 24.254], [2.159, 2.207, 24.246], [0.34, 7.247, 20.075], [5.97, 2.206, 25.774], [7.856, 7.58, 20.176], [8.715, 2.068, 17.362], [6.082, 2.3, 18.717], [4.824, 0.455, 25.347], [10.076, 3.955, 25.352], [1.062, 2.178, 20.179], [2.344, 2.247, 22.067], [1.046, 7.455, 23.96], [6.297, 7.458, 23.963], [6.75, 5.81, 20.037], [4.824, 3.956, 25.347], [5.971, 5.706, 25.775], [7.804, 3.935, 20.153], [6.309, 9.078, 20.636], [10.161, 2.194, 21.707], [7.411, 2.207, 24.253], [3.529, 2.204, 25.717], [3.531, 5.707, 25.718], [0.724, 5.705, 25.773], [10.076, 7.455, 25.352], [10.131, 9.222, 21.695], [9.224, 7.362, 21.704], [3.573, 7.452, 23.762], [5.642, 5.554, 18.403], [7.649, 9.242, 22.165], [8.821, 3.954, 23.77], [7.411, 5.707, 24.255], [5.971, 9.208, 25.774], [3.664, 0.365, 21.552], [4.225, 3.194, 16.924], [7.688, 5.695, 22.041], [9.92, 0.15, 17.765], [9.303, 5.863, 16.293], [2.206, 6.891, 16.001], [9.991, 9.052, 14.681], [4.975, 0.246, 14.326], [5.36, 4.079, 14.72], [8.015, 6.446, 17.764], [5.024, 1.028, 12.536], [1.07, 5.738, 18.98], [2.657, 7.99, 12.907], [10.152, 4.45, 17.566], [3.149, 6.65, 14.38], [5.878, 8.464, 18.566], [6.472, 2.459, 20.572], [0.745, 9.347, 18.202], [10.192, 0.092, 15.779], [0.626, 2.004, 18.016], [0.932, 3.86, 14.21], [0.03, 2.856, 15.503], [2.644, 5.506, 17.298], [2.888, 3.132, 19.728], [1.482, 9.152, 11.594], [6.037, 7.758, 15.901], [9.04, 9.296, 12.982], [5.174, 0.03, 16.583], [0.511, 6.837, 17.119], [3.94, 1.759, 14.789], [2.306, 9.131, 22.049], [7.994, 4.526, 15.455], [7.204, 8.055, 17.116], [1.287, 8.281, 14.511], [3.828, 9.448, 13.845], [7.898, 9.991, 17.451], [4.069, 4.451, 18.477], [0.458, 5.542, 14.877], [10.386, 5.715, 11.504], [2.658, 3.982, 14.935], [8.788, 7.832, 15.72]]}, "structure_after_r2SCAN": {"cell_angstrom": [10.5, 10.5, 31.0], "elements": "O O O Si O O Si O O Si Si Si O O Si Si O Si O Si O Si Si Si O O Si O Si O O O Si Si O O Si O O Si O O Si O O O O O O O O O O Si O Si Si O O Si O O O O O O O O Si O O O O Hf Hf O O O O O O O O Hf Hf O O Hf O O O Hf O O O O Hf Hf O O O O Hf O Hf O O O Hf O Hf Hf O O O O O Hf Hf Hf O O O Hf Hf O O Hf O Hf O O O Hf O Hf O O O O Hf O Hf O O Zr Zr Nb Zr Nb O O O Zr Zr O O O Nb O O O Nb O O O O O O O O O O O Nb O O O Zr O Nb O O", "tags": "011011110011110001000010000011011101011110111101000011001110011110001010212112212221211212111111112222111222212212111221122122111222221121122211111111111111111111111111111111111111111", "positions_angstrom": [[9.99, 1.163, 5.422], [6.052, 1.802, 10.08], [7.571, 0.705, 19.933], [6.334, 0.602, 7.212], [10.44, 8.423, 9.387], [6.79, 8.31, 11.753], [7.115, 3.616, 14.654], [7.0, 2.123, 15.302], [8.33, 4.993, 7.914], [7.31, 4.896, 9.178], [10.378, 1.731, 9.319], [3.694, 8.028, 9.459], [7.672, 0.128, 11.213], [0.734, 2.747, 10.249], [10.016, 8.405, 7.802], [2.273, 7.023, 7.032], [2.165, 5.665, 6.134], [7.237, 6.842, 11.322], [5.89, 4.426, 8.498], [10.462, 2.546, 6.211], [2.137, 4.033, 8.203], [7.879, 7.685, 5.988], [2.138, 2.947, 11.058], [8.198, 4.75, 6.298], [9.816, 9.944, 7.302], [5.176, 10.099, 6.66], [4.969, 8.501, 6.882], [7.59, 0.715, 6.193], [10.295, 2.969, 16.945], [7.097, 6.429, 9.745], [8.616, 7.689, 7.426], [10.346, 4.303, 12.508], [6.676, 4.156, 11.908], [7.611, 9.568, 12.408], [2.608, 6.528, 8.557], [7.627, 4.061, 10.529], [9.007, 10.452, 5.976], [3.397, 2.045, 10.571], [2.483, 4.556, 10.69], [7.39, 0.926, 9.886], [1.265, 6.688, 12.095], [3.49, 7.952, 6.437], [4.256, 3.328, 15.15], [6.45, 5.734, 12.189], [8.778, 1.718, 9.578], [6.883, 10.096, 13.755], [8.546, 9.016, 5.225], [7.501, 3.424, 13.068], [6.987, 0.029, 8.577], [0.841, 7.789, 7.081], [8.214, 6.169, 5.455], [1.482, 3.083, 5.85], [3.863, 7.578, 10.941], [4.907, 1.998, 11.22], [6.249, 7.796, 6.144], [5.566, 3.624, 7.099], [1.885, 5.139, 9.315], [8.827, 6.7, 11.679], [0.632, 0.351, 9.598], [2.477, 4.132, 6.618], [10.492, 2.224, 7.794], [5.209, 3.515, 11.727], [5.529, 4.39, 20.3], [2.524, 9.084, 9.147], [1.888, 2.77, 12.621], [5.664, 2.043, 7.412], [4.088, 3.887, 6.471], [4.992, 8.235, 8.471], [1.129, 9.397, 10.042], [6.736, 4.058, 6.051], [0.355, 5.554, 9.549], [9.41, 3.754, 5.868], [3.806, 0.569, 23.432], [9.165, 0.56, 21.3], [2.394, 5.826, 23.916], [3.203, 5.774, 19.541], [5.072, 9.355, 21.657], [9.014, 2.327, 25.396], [9.016, 9.323, 25.397], [2.963, 5.815, 21.901], [1.278, 0.576, 23.631], [6.53, 4.077, 23.632], [0.957, 9.327, 25.443], [7.006, 1.247, 17.06], [10.31, 0.575, 25.024], [3.419, 8.261, 16.523], [2.485, 0.559, 19.804], [2.395, 9.326, 23.917], [5.163, 2.178, 21.318], [9.015, 5.827, 25.399], [10.374, 0.496, 19.594], [9.499, 4.204, 21.378], [7.896, 2.362, 21.798], [0.575, 4.228, 19.828], [5.647, 7.2, 20.561], [3.253, 8.47, 19.399], [3.807, 7.568, 21.219], [4.224, 9.481, 17.964], [9.058, 7.57, 23.439], [3.764, 9.324, 25.39], [9.058, 0.571, 23.44], [0.956, 2.327, 25.444], [1.302, 9.336, 19.936], [5.052, 10.587, 19.463], [3.734, 4.043, 21.248], [6.53, 0.578, 23.631], [3.805, 4.073, 23.433], [1.277, 4.076, 23.628], [5.058, 7.576, 25.018], [10.458, 5.846, 21.782], [7.646, 9.327, 23.924], [2.393, 2.327, 23.916], [0.578, 7.38, 19.77], [6.204, 2.326, 25.445], [8.083, 7.744, 19.816], [8.938, 2.106, 17.219], [6.259, 2.483, 18.41], [5.057, 0.575, 25.017], [10.31, 4.075, 25.022], [1.327, 2.266, 19.907], [2.58, 2.349, 21.746], [1.28, 7.575, 23.63], [6.531, 7.577, 23.633], [7.002, 5.942, 19.687], [5.058, 4.076, 25.017], [6.205, 5.825, 25.445], [8.045, 4.05, 19.831], [6.526, 9.204, 20.3], [10.384, 2.287, 21.382], [7.645, 2.327, 23.923], [3.763, 2.324, 25.387], [3.765, 5.827, 25.388], [0.958, 5.825, 25.443], [10.31, 7.575, 25.022], [10.365, 9.328, 21.432], [9.444, 7.484, 21.38], [3.807, 7.572, 23.432], [5.879, 5.682, 18.057], [7.863, 9.39, 21.815], [9.055, 4.074, 23.44], [7.645, 5.827, 23.925], [6.204, 9.328, 25.444], [3.92, 0.495, 21.248], [4.285, 3.187, 16.727], [7.93, 5.827, 21.684], [10.206, 0.189, 17.487], [9.528, 5.941, 16.094], [2.421, 6.918, 15.805], [10.177, 9.111, 14.419], [5.123, 0.235, 14.232], [5.569, 4.163, 14.653], [8.255, 6.501, 17.561], [5.088, 0.879, 12.331], [1.336, 5.817, 18.749], [2.806, 8.022, 12.806], [10.361, 4.517, 17.36], [3.317, 6.644, 14.14], [5.982, 8.582, 18.238], [6.707, 2.602, 20.261], [1.163, 9.516, 17.89], [10.357, 0.169, 15.49], [0.872, 2.067, 17.766], [1.12, 3.876, 14.063], [0.205, 2.886, 15.334], [2.86, 5.522, 17.048], [3.121, 3.25, 19.448], [1.526, 9.233, 11.569], [6.364, 7.805, 15.594], [9.137, 9.238, 12.753], [5.374, 0.111, 16.318], [0.762, 6.904, 16.922], [4.166, 1.835, 14.528], [2.548, 9.257, 21.725], [8.214, 4.59, 15.306], [7.384, 8.1, 16.927], [1.465, 8.294, 14.403], [3.958, 9.437, 13.786], [8.156, 9.999, 17.234], [4.343, 4.519, 18.214], [0.641, 5.579, 14.677], [10.414, 5.769, 11.442], [2.87, 4.051, 14.684], [9.062, 7.899, 15.533]]}, "run_times": ["melt and quench of 2 cells with the learned potential PET-MAD, 64 runs (183 atoms): 2,606 to 5,944 s each on 4 vCPUs (AMD EPYC, Intel Xeon).", "r²SCAN relaxation, 127 runs (183 atoms): 111 to 763 s each on 16 vCPUs (AMD EPYC, Intel Xeon).", "HSE06 single point, 4 runs (183 atoms): 611 to 882 s each on 16 vCPUs (AMD EPYC, Intel Xeon)."]}